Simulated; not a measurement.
{"formula": "C12H6F6N2O", "space_group": "C2/c", "property": "electric field gradients and quadrupole couplings", "method": {"name": "r²SCAN+rVV10", "program": "dft", "known_error": "In our tests on 74 crystals, 83 quadrupole couplings of various elements lay typically 10% from the measured ones, and within 25% four times in five, though small ones can be far off."}, "notes": ["The gradients are for atoms at rest. Vzz is the tensor's principal value of largest size. A coupling is the size of eQVzz/h, for the isotope's tabulated quadrupole moment Q (Stone, IAEA, INDC(NDS)-0833, 2021). A site's number counts its element's sites in the structure's order.", "Our tests had no ²H, and no ¹⁴N in a molecule. Where water or a CH₃, NH₃ or NH₄ group turns, a measured coupling is an average, and can be far smaller.", "The remaining notes are on the crystal's structure and ground state.", "In a crystal of molecules, the gap in r²SCAN+rVV10 was typically 35 to 45% narrower than by G₀W₀ in our tests."], "caution": "Some of these results are doubtful; see the notes after them.", "values": {"sites": {"C1": {"Vzz_1e21_V_per_m2": -4.24, "asymmetry": 0.02}, "C2": {"Vzz_1e21_V_per_m2": -3.04, "asymmetry": 0.24}, "C3": {"Vzz_1e21_V_per_m2": -1.66, "asymmetry": 0.9}, "C4": {"Vzz_1e21_V_per_m2": 2.65, "asymmetry": 0.28}, "C5": {"Vzz_1e21_V_per_m2": 2.77, "asymmetry": 0.15}, "C6": {"Vzz_1e21_V_per_m2": 3.8, "asymmetry": 0.03}, "H1": {"Vzz_1e21_V_per_m2": 2.89, "asymmetry": 0.04, "isotope": "2H", "quadrupole_coupling_size_MHz": 0.199, "highest_NQR_line_MHz": 0.152}, "H2": {"Vzz_1e21_V_per_m2": 2.91, "asymmetry": 0.06, "isotope": "2H", "quadrupole_coupling_size_MHz": 0.201, "highest_NQR_line_MHz": 0.154}, "H3": {"Vzz_1e21_V_per_m2": 2.85, "asymmetry": 0.06, "isotope": "2H", "quadrupole_coupling_size_MHz": 0.197, "highest_NQR_line_MHz": 0.151}, "O": {"Vzz_1e21_V_per_m2": 17.5, "asymmetry": 0.67, "isotope": "17O", "quadrupole_coupling_size_MHz": 10.8, "highest_NQR_line_MHz": 3.03}, "N": {"Vzz_1e21_V_per_m2": -9.16, "asymmetry": 0.12, "Vzz_axis": "at 57° to its shortest bond (to C)", "isotope": "14N", "quadrupole_coupling_size_MHz": 4.53, "highest_NQR_line_MHz": 3.53}, "F1": {"Vzz_1e21_V_per_m2": 27.3, "asymmetry": 0.04}, "F2": {"Vzz_1e21_V_per_m2": 27.3, "asymmetry": 0.02}, "F3": {"Vzz_1e21_V_per_m2": 27.2, "asymmetry": 0.04}}}, "structure": {"cell": {"a": 10.681, "b": 11.455, "c": 10.058, "beta": 113.3}, "sites": [["C", "8f", 0.0059, 0.1896, 0.0482], ["C", "8f", 0.0696, 0.4433, 0.8744], ["C", "8f", 0.0799, 0.294, 0.0246], ["C", "8f", 0.1934, 0.4891, 0.9694], ["C", "8f", 0.2047, 0.3289, 0.1273], ["C", "8f", 0.2385, 0.0699, 0.9021], ["H", "8f", 0.1413, 0.0383, 0.8257], ["H", "8f", 0.233, 0.4323, 0.441], ["H", "8f", 0.2563, 0.2789, 0.2251], ["O", "4e", 0, 0.4954, 0.25], ["N", "8f", 0.0117, 0.3493, 0.9], ["F", "8f", 0.0413, 0.1193, 0.5687], ["F", "8f", 0.085, 0.1244, 0.1607], ["F", "8f", 0.1041, 0.2224, 0.4261]], "relaxed_in": "r²SCAN+rVV10", "starting_structure": "a measured one from the Crystallography Open Database"}, "ground_state": {"method": "r²SCAN+rVV10", "program": "dft", "energy_above_hull_meV_per_atom": 268, "magnetic_order": "none"}, "notes_on_the_results": {"notes": ["Among the atoms of N, Vzz lies along 2 different directions.", "By Löwdin's projections, N's p orbital along the axis of Vzz holds 1.61 electrons, and the two across it 1.15 each on average. These counts move charge from anions to cations, so they compare only between sites with like neighbours, and to about 0.03 electron. In our tests such counts followed large changes of a gradient, but not always those of about 10%.", "Where the asymmetry is near 1, Vzz's sign and axis say little.", "The remaining notes are on the crystal's structure and ground state.", "Its volume ends 6% smaller than in the measured structure from which it began. The calculation leaves out thermal and zero-point expansion."]}, "run_times": {"this_property": ["r²SCAN+rVV10 single point with electric field gradients (54 atoms, 96 k-points): 18 s on 16 vCPUs (AMD EPYC).", "r²SCAN+rVV10 single point (54 atoms, 96 k-points): 26 s on 16 vCPUs (AMD EPYC).", "Together these used 12 vCPU-minutes."]}}